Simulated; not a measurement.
{"formula": "Tl4Y3NpSe8", "space_group": "R-3m", "property": "refractive index and optical absorption", "method": {"name": "r²SCAN+rVV10 by independent particles, moved to HSE06's gap, without excitons, local fields, phonons or spin–orbit coupling", "program": "dft", "known_error": "In our test on PbTe, whose gap spin–orbit coupling nearly closes, this method falsely made it a solar cell of 28% efficiency."}, "notes": ["In a magnet one shift for all transitions is crude, and those within an ion's own shell, which colour many such crystals, are missing. With Tl and Np, spin–orbit coupling could lower the edge by anything from almost nothing to about 1.2 eV, and no value from this spectrum is corrected for that. If p, d or f levels of Tl and Np form a band edge, spin–orbit coupling mixes them, which can brighten a weak or forbidden transition, though not one that parity forbids, and can shrink the spread between polarisations. r²SCAN+rVV10 misplaces the f levels of Np, so the transitions from or to them are unreliable.", "Spin–orbit coupling, which is left out, splits a partly filled f shell, and may change the gap and this spectrum markedly.", "The onsets share the error of HSE06's gap. We have no test on such magnets, and in our tests on four magnetic dioxides of actinides HSE06 missed the measured gap by 0.3 eV on average.", "Coordinates of k are in the reciprocal axes of the conventional cell.", "The remaining notes are on the crystal's structure and ground state.", "A partly filled 5f shell has several states in r²SCAN, and a calculation can end in one that is up to 0.1 eV per atom above the lowest, with another gap and another ranking of the magnetic orders.", "The ground state's moments on neptunium are the spins alone, without the orbital moments that spin–orbit coupling brings. The real moments on neptunium, and their order, may be quite different, or they may vanish.", "r²SCAN puts the filled 5f levels of neptunium too high and the empty ones too low, so the real gap may be much wider than r²SCAN's.", "With spin–orbit coupling a gap in r²SCAN+rVV10 is usually too narrow, so it needn't be nearer the real one than the gap without.", "r²SCAN+rVV10 can choose the wrong magnetic order, or give one to a crystal that really has none."], "caution": "Some of these results are doubtful; see the notes after them.", "values": {"refractive_index_at_long_wavelengths": 2.72, "electronic_permittivity": 7.41, "refractive_index_at_589_nm": 3.04, "refractive_index_at_589_nm_by_polarisation": {"across c": 3.09, "along c": 2.97}, "birefringence_at_long_wavelengths": 0.008, "birefringence_at_589_nm": 0.117, "abbe_number": null, "onset_of_direct_absorption_at_1_per_μm_eV": 1.93, "onset_above_band_gap_eV": 0.11, "onset_of_direct_absorption_at_10_per_μm_eV": 2.47, "direct_absorption_at_589_nm_per_μm": 3.8, "efficiency_of_an_ideal_solar_cell_0.5_μm_thick_by_direct_absorption_percent": 22.3}, "structure": {"cell": {"a": 8.348, "c": 23.018}, "sites": [["Tl", "3a", 0, 0, 0], ["Tl", "9e", 0.5, 0, 0], ["Y", "9d", 0.5, 0, 0.5], ["Np", "3b", 0, 0, 0.5], ["Se", "6c", 0, 0, 0.2353], ["Se", "18h", 0.1638, 0.8362, 0.0975]], "relaxed_in": "r²SCAN+rVV10", "starting_structure": "a calculated one from the Alexandria database"}, "ground_state": {"method": "r²SCAN+rVV10", "program": "dft", "energy_above_hull_meV_per_atom": 2, "magnetic_order": "ferromagnetic", "kind_of_order_is_decided_in_this_method": false}, "notes_on_the_results": {"notes": ["Spin–orbit coupling takes much of r²SCAN+rVV10's gap, so this spectrum, which lacks it, may be far from the real one.", "Every transition is moved up by 0.57 eV, which makes the least direct gap 1.93 eV, as in HSE06. The band gap in HSE06 is 1.82 eV, and without phonons nothing is absorbed between the two. The calculated cell is nearly 4 copies of a smaller one, whose bands it folds together, so the least direct gap here may be an indirect gap of that smaller cell.", "The transition across r²SCAN+rVV10's least direct gap, at the zone-boundary point k = (0, 0, 1.5) in this cell's folded zone, is weak: its Kane energy 2|p|²/m is 0.20 eV, as a mean over polarisations (0.30 across c and 0.00 along c). Several states lie at each end, and the Kane energy is summed over those at one end. The first transition at that point whose mean Kane energy is 1 eV or more lies 0.80 eV higher.", "Some polarisation reaches 1 per μm at 1.93 eV, and at 2.46 eV all of them do, a spread of 0.53 eV. By axis, it is first reached at 1.93 eV across c and 2.46 eV along c.", "Up to 9 eV, the mean ε₂, smoothed by 0.1 eV, has peaks of 1.7 at 2.4 eV, 1.8 at 2.9 eV and 15 at 4.8 eV.", "Light of 589 nm lies above the direct gap, so the index there is the real part of a complex one, which we haven't tested and which can change fast with the wavelength. The mean index doesn't rise from 656 nm to 486, where it is 3.05 and 2.93, so it has no Abbe number.", "Sunlight (AM1.5G) offers 19.0 mA/cm² above the band gap of 1.82 eV, of which a film 500 nm thick on a mirror, with no reflection at its front, absorbs 15.9 by direct transitions. With only the radiative loss of a perfect absorber with that gap, a film's efficiency would be 22.3%.", "The remaining notes are on the crystal's structure and ground state.", "The magnetic order is undecided, since the lowest states are too close to rank with confidence.", "The magnetic order is in doubt, since the runs that ranked the orders may have filled the orbitals differently."]}, "run_times": {"this_property": ["HSE06 single point with band energies, 2 runs (16 atoms, 16 k-points, bands at 2 k-points, spin-polarised): 5.2 to 15 min each on 16 vCPUs (Intel Xeon).", "PBEsol+U single point, 2 runs (16 atoms, 9 k-points, spin-polarised): 17 to 24 s each on 4 vCPUs (Intel Xeon).", "PBEsol+U search for the lowest filling of the orbitals (16 atoms, 9 k-points, spin-polarised, light settings): 21 s on 4 vCPUs (Intel Xeon).", "r²SCAN+rVV10 single point with independent-particle optics, 2 runs (16 atoms, 108 k-points, spin-polarised): 79 s (1 k-point for the optics, 53 empty bands) and 44 min (109 empty bands, k·p interpolation between the k-points) on 16 vCPUs (Intel Xeon).", "Together these used 18 vCPU-hours."]}}